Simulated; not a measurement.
{"formula": "MgAg2Zn6", "space_group": "Immm", "property": "orbital make-up of the electronic states", "method": {"name": "r²SCAN, with Löwdin's projections of the states", "program": "our DFT code", "known_error": "In our tests on 61 crystals, our DFT code and VASP agreed within 0.05 eV on a centre and 1 point on a share nine times in ten, but another choice of orbitals often changes a share by 10 to 60% of itself, and typically moves a centre by 0.1 eV, or by 0.3 for an early metal's d and 0.7 for a metal's p."}, "notes": ["Our DFT code projects the states on free atoms' orbitals, made orthogonal by Löwdin's method, and our own script averages over energy, so counts and shares are approximate.", "A shell's centre is the mean energy of the middle 80% of its filled states, over all its element's atoms, and its marks are the means around their 10% and 90% points. Its count includes its share of the bonds, so a formally empty shell has one too.", "In our tests against measurement (in arXiv:1505.05245 and arXiv:2007.11150), r²SCAN put the d states of Zn and Cd 1.6 to 3.2 eV too high.", "Energies are from the Fermi level, and states are counted down to −12 eV, or −17 for Zn 3d. A shell may have gaps between its marks, so its centre is a mean and needn't be a level. Weight in a distant band can pull a mark far out, and the centre too.", "Densities of states are of both spins, and are converged to about 5%, except beside narrow peaks and in dips. Those at the Fermi level are averaged over about 0.1 eV, so beside a steep edge they take in its tail."], "caution": "Some of these results are doubtful; see the notes after them.", "values": {"filled_shells": {"Ag 4d": {"electrons_per_atom": 9.9, "centre_eV": -5.32, "lower_mark_eV": -6.8, "upper_mark_eV": -4.3}, "Zn 3d": {"electrons_per_atom": 10.0, "centre_eV": -7.69, "lower_mark_eV": -8.2, "upper_mark_eV": -7.1}}, "states_at_the_fermi_level_per_eV_per_atom": 0.27, "mean_states_per_eV_per_atom_in_ranges_from_the_fermi_level": {"−1.5 to 0 eV": 0.3, "−0.3 to 0 eV": 0.28, "0 to 0.3 eV": 0.26, "0 to 1.5 eV": 0.22}, "shares_at_the_fermi_level_percent": {"Ag 4d": 3, "Zn 3d": 1, "the rest": 96}, "states_at_the_fermi_level_per_eV_per_atom_of_its_element": {"Ag 4d": 0.039, "Zn 3d": 0.005}}, "structure": {"cell": {"a": 2.941, "b": 7.393, "c": 13.181}, "sites": [["Mg", "2a", 0, 0, 0], ["Ag", "4j", 0.5, 0, 0.3514], ["Zn", "4h", 0, 0.1732, 0.5], ["Zn", "8l", 0, 0.3232, 0.3266]], "relaxed_in": "r²SCAN", "starting_structure": "a calculated one from the Alexandria database"}, "ground_state": {"method": "r²SCAN", "program": "our DFT code", "energy_above_hull_meV_per_atom": 64, "magnetic_order": "none"}, "notes_on_the_results": {"notes": ["Within 1.5 eV of the Fermi level the density of states, per eV and atom and averaged over about 0.1 eV, is highest (0.32) at −1.20 eV. Within 1.5 eV of the Fermi level it is lowest (0.15) at +1.20 eV.", "The rest of the states lies in shells that aren't named, such as most elements' outer s, or in no orbital, as between the atoms. At the Fermi level it is so large that the named shells are a poor description. Most metals' empty p shells aren't projected on, so their neighbours' counts and shares take in part of that weight."]}, "run_times": {"this_property": ["Our DFT code, r²SCAN single point with density of states (9 atoms, 12×12×12 k-mesh, 23×23×23 k-mesh for the density of states): 77 s on 16 vCPUs (AMD EPYC)."]}}